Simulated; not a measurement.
{"formula": "FeSi4P4", "space_group": "P1", "property": "surface energy and band edges", "of": {"face": "(1 0 0)", "terminations": ["half a plane of P, with Si at 0.20 Å beneath it as cut", "half a plane of P, with SiP at 1.27 Å beneath it as cut"]}, "method": {"name": "r²SCAN on a slab", "program": "dft"}, "notes": ["The cut leaves half of one plane on each side, and a face that ends in a whole plane can have very different values.", "The cut breaks 13.4 Si–P (2.25 to 2.33 Å) and 1.5 Fe–P (2.30 Å) bonds per nm², for the two new faces together.", "The slab's two sides differ, so its energy and stress are their means, and any pair of numbers is in the order of the terminations.", "The slab is bare and stoichiometric. A learned potential (PET-OMat) chose its cut.", "The remaining notes are on the crystal's structure and ground state.", "The gap in r²SCAN is typically 20 to 30% too narrow, by our tests."], "caution": "Some of these results are doubtful; see the notes after them.", "structure": {"cell": {"a": 4.873, "b": 5.545, "c": 6.06, "alpha": 85.34, "beta": 68.37, "gamma": 70.39}, "sites": [["Fe", "1a", 0, 0, 0], ["Si", "1a", 0.2385, 0.3382, 0.431], ["Si", "1a", 0.3458, 0.5999, 0.8853], ["Si", "1a", 0.681, 0.7771, 0.2165], ["Si", "1a", 0.8473, 0.9715, 0.6973], ["P", "1a", 0.1568, 0.0112, 0.3092], ["P", "1a", 0.3296, 0.2194, 0.7686], ["P", "1a", 0.6341, 0.3998, 0.1177], ["P", "1a", 0.7637, 0.6423, 0.5646]], "relaxed_in": "r²SCAN", "starting_structure": "a calculated one from the Materials Project", "slab": {"atoms": 90, "thickness_A": 21.4, "surface_cell": {"a": 7.87, "b": 8.54, "gamma": 95.1}}}, "values": {"mean_surface_energy_J_per_m2": null, "ionisation_energy_eV": null, "electron_affinity_eV": null}, "ground_state": {"method": "r²SCAN", "program": "dft", "energy_above_hull_meV_per_atom": 0, "magnetic_order": "none"}, "notes_on_the_results": {"notes": ["As cut, the slab has an electric field inside, from a polar cut or from charge that passes between its sides, and it wasn't relaxed. Another termination of this face needn't have one. Such a field tilts a slab's levels, and makes its energy depend on its thickness. So its figures are unreliable, and none is given as a value."], "on_the_method": {"known_error": "None applies, since it gives no value."}}, "run_times": {"this_property": ["The learned potential PET-OMat, first guess at the structure, which DFT may not use (9 atoms): 8 s on 4 vCPUs (AMD EPYC).", "The learned potential PET-OMat, screening and relaxations of candidate slabs, 4 runs (at most 128 atoms): from 67 s (1 face) to 7.2 min (16 faces) on 16 vCPUs (AMD EPYC), summing to 11 min.", "r²SCAN single point, 29 runs: from 14 s (27 atoms, 20 k-points, cell with vacuum) to 4.6 min (90 atoms, 49 k-points, cell with vacuum) on 16 vCPUs (AMD EPYC), summing to 38 min.", "r²SCAN single point, 8 runs: from 11 s (9 atoms, 100 k-points) to 24 s (27 atoms, 9 k-points, cell with vacuum) on 4 vCPUs, summing to 2.3 min.", "r²SCAN relaxation in a fixed cell, 11 runs (cell with vacuum): from 15 s (27 atoms, 9 k-points, 6 steps) to 3.2 min (72 atoms, 32 k-points, 7 steps) on 16 vCPUs (AMD EPYC), summing to 11 min.", "HSE06 single point with band energies (9 atoms, 120 k-points, bands at 8 k-points): 27 s on 16 vCPUs (AMD EPYC).", "r²SCAN single point with band energies, 2 runs (9 atoms, bands at 1 k-point): 12 s (60 k-points) and 19 s (120 k-points) on 4 vCPUs (Intel Xeon).", "r²SCAN single point with band energies (45 atoms, 30 k-points, bands at 29 k-points, cell with vacuum): 57 s on 16 vCPUs (AMD EPYC).", "HSE06 single point, 4 runs (cell with vacuum): from 4.3 min (27 atoms, 9 k-points) to 44 min (54 atoms, 10 k-points) on 16 vCPUs (AMD EPYC), summing to 77 min.", "Together these used 37 vCPU-hours.", "These runs were for 6 cuts of its faces together."]}}